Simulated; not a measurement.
{"formula": "Mo2Co3Ga", "space_group": "P6_3/mmc", "property": "plasma frequency and Fermi velocity", "method": {"name": "r²SCAN", "program": "The DFT code and BoltzTraP2 26.3.1", "known_error": "In our tests on 28 metals, its plasma frequencies missed the measured ones by 13% in the median and were mostly too high, most of all in the magnets Fe and FeSn, at 1.7 and 2.6 times the measured."}, "notes": ["BoltzTraP2 interpolated the bands from 720 irreducible k-points. The sums over the Fermi surface are at 300 K, without spin–orbit coupling. The plasma frequency is Drude's, unscreened. All electrons are taken to have one mean free path λ, which isn't calculated. Correlations that make electrons heavier are left out.", "These are the figures of the magnetic order that is given, and can change much with that order.", "The remaining notes are on the crystal's structure and ground state.", "r²SCAN puts the magnetic metals Cr, Fe and Co too low in energy beside many of their compounds, so one that has been made can seem unstable, most of all where that element is among its competing phases.", "r²SCAN can give a metal moments that are too large, or that the real one lacks, and can choose the wrong order."], "values": {"plasma_frequency_eV": 3.31, "rms_fermi_velocity_1e5_m_per_s": 2.6, "resistivity_times_mean_free_path_1e-16_ohm_m2": 12.6, "lowest_plasma_frequency_eV": 3.0, "highest_plasma_frequency_eV": 3.87, "resistivity_times_mean_free_path_along_best_axis_1e-16_ohm_m2": 9.2, "resistivity_times_mean_free_path_along_worst_axis_1e-16_ohm_m2": 15.5, "spin_polarisation_of_current_percent": -23}, "structure": {"cell": {"a": 4.735, "c": 7.92}, "sites": [["Mo", "4f", "1/3", "2/3", 0.0683], ["Co", "6h", 0.8275, 0.655, 0.25], ["Ga", "2a", 0, 0, 0]], "relaxed_in": "r²SCAN", "starting_structure": "a calculated one, made by putting other elements into a structure from the Materials Project or the Crystallography Open Database and relaxing it with the learned potential PET-OMat"}, "ground_state": {"method": "r²SCAN", "program": "dft", "energy_above_hull_meV_per_atom": 80, "magnetic_order": "ferromagnetic"}, "notes_on_the_results": {"notes": ["The plasma frequency is 3.00 eV in the ab plane and 3.87 along c, with a root mean square of 3.31.", "The resistivity times λ is 15.5 × 10⁻¹⁶ Ω m² in the ab plane and 9.20 along c, with a harmonic mean of 12.6.", "The mean plasma frequency is 2.06 eV for the majority spin and 2.59 eV for the minority spin, which add in squares. In these sums the two spins have 0.15 and 0.64 states per eV and atom, with root-mean-square velocities of 3.72 and 2.26 × 10⁵ m/s. With one relaxation time, the current's spin polarisation is 23%, in favour of the minority spin."]}, "run_times": {"this_property": ["r²SCAN single point with band energies, 8 runs (12 atoms, 968 k-points, spin-polarised): from 31 s (bands at 360 k-points) to 72 s (bands at 320 k-points) on 16 vCPUs (Intel Xeon), summing to 7.1 min.", "BoltzTraP2, band interpolation and Boltzmann transport, 4 runs (12 atoms): from 6 s (16 bands, 120 irreducible k-points) to 12 s (16 bands, 720 irreducible k-points) on 4 vCPUs (Intel Xeon), summing to 32 s.", "Together these used 1.9 vCPU-hours."]}}